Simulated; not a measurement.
{"formula": "CaLaPdGe2", "space_group": "C2/m", "property": "orbital make-up of the electronic states", "method": {"name": "r²SCAN, with Löwdin's projections of the states", "program": "our DFT code", "known_error": "In our tests on 61 crystals, our DFT code and VASP agreed within 0.05 eV on a centre and 1 point on a share nine times in ten, but another choice of orbitals often changes a share by 10 to 60% of itself, and typically moves a centre by 0.1 eV, or by 0.3 for an early metal's d and 0.7 for a metal's p."}, "notes": ["Our DFT code projects the states on free atoms' orbitals, made orthogonal by Löwdin's method, and our own script averages over energy, so counts and shares are approximate.", "A shell's centre is the mean energy of the middle 80% of its filled states, over all its element's atoms, and its marks are the means around their 10% and 90% points. Its count includes its share of the bonds, so a formally empty shell has one too.", "Energies are from the Fermi level, and states are counted down to −12 eV, or −17 for La 5d, Ge 4s and Ge 4p. A shell may have gaps between its marks, so its centre is a mean and needn't be a level. Weight in a distant band can pull a mark far out, and the centre too.", "Densities of states are of both spins, and are converged to about 5%, except beside narrow peaks and in dips. Those at the Fermi level are averaged over about 0.1 eV, so beside a steep edge they take in its tail.", "The rest of the states lies in shells that aren't named, such as most elements' outer s, or in no orbital, as between the atoms. Most metals' empty p shells aren't projected on, so their neighbours' counts and shares take in part of that weight.", "The empty d shell of Ca is projected on for the shares, and not for the counts.", "The d shells of Ca and La are wide enough to take in part of the neighbours' states, so their weight in the filled states and at the Fermi level can be too high.", "The f shell of La is empty in the free atom, so its count is mixed in from other states, and its weight in the filled states and at the Fermi level depends much on the projection."], "caution": "The crystal's structure or ground state is in some doubt; see the notes after the results.", "values": {"filled_shells": {"La 5d": {"electrons_per_atom": 2.0, "centre_eV": -2.25, "lower_mark_eV": -7.0, "upper_mark_eV": -0.3}, "La 4f": {"electrons_per_atom": 0.2, "centre_eV": -1.54, "lower_mark_eV": -4.5, "upper_mark_eV": -0.2}, "Pd 4d": {"electrons_per_atom": 9.3, "centre_eV": -3.14, "lower_mark_eV": -4.0, "upper_mark_eV": -1.8}, "Ge 4s": {"electrons_per_atom": 1.4, "centre_eV": -8.29, "lower_mark_eV": -9.8, "upper_mark_eV": -4.5}, "Ge 4p": {"electrons_per_atom": 3.2, "centre_eV": -2.1, "lower_mark_eV": -4.8, "upper_mark_eV": -0.4}}, "states_at_the_fermi_level_per_eV_per_atom": 0.47, "mean_states_per_eV_per_atom_in_ranges_from_the_fermi_level": {"−1.5 to 0 eV": 0.66, "−0.3 to 0 eV": 0.61, "0 to 0.3 eV": 0.31, "0 to 1.5 eV": 0.43}, "shares_at_the_fermi_level_percent": {"Ge 4p": 43, "La 5d": 24, "Pd 4d": 11, "Ca 3d": 10, "La 4f": 3, "Ge 4s": 1, "the rest": 6}, "states_at_the_fermi_level_per_eV_per_atom_of_its_element": {"Ca 3d": 0.24, "La 5d": 0.57, "La 4f": 0.081, "Pd 4d": 0.27, "Ge 4s": 0.011, "Ge 4p": 0.5}}, "structure": {"cell": {"a": 10.985, "b": 4.395, "c": 11.415, "beta": 120.71}, "sites": [["Ca", "4i", 0.1942, 0, 0.1018], ["La", "4i", 0.0515, 0, 0.345], ["Pd", "4i", 0.2519, 0, 0.6845], ["Ge", "4i", 0.371, 0, 0.4204], ["Ge", "4i", 0.4941, 0, 0.1098]], "relaxed_in": "r²SCAN", "starting_structure": "a calculated one from the Open Quantum Materials Database"}, "ground_state": {"method": "r²SCAN", "program": "our DFT code", "energy_above_hull_meV_per_atom": 0, "magnetic_order": "none"}, "notes_on_the_results": {"notes": ["Within 1.5 eV of the Fermi level the density of states, per eV and atom and averaged over about 0.1 eV, is highest (0.85) at the lower end of that range. Within 1.5 eV of the Fermi level it is lowest (0.21) at +0.65 eV.", "The remaining notes are on the crystal's structure and ground state.", "The crystal's relaxation moved far from the starting structure."]}, "run_times": {"this_property": ["Our DFT code, r²SCAN single point with density of states, 2 runs (10 atoms, 9×9×9 k-mesh, 16×16×16 k-mesh for the density of states): 1.9 to 2.1 min each on 16 vCPUs (AMD EPYC).", "Of these, the runs added for the analysis of the shells (methods run: r²SCAN) used 33 vCPU-minutes.", "Of these, the runs added for the analysis of the Fermi level (methods run: r²SCAN) used 30 vCPU-minutes.", "A calculation may also rest on runs that weren't added for it."]}}